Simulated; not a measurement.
{"series": "A molecule breaks one of a surface atom's bonds (the etchant: HF; the proton's relay: HF; the surface: Si(100)-(2×1), with one OH and one H on each dimer, and every OH on the same side of the row; the site: 1; the atom's end groups: (OH); the atom's bonds to the solid: 3; the kind of bond: one to the solid)", "what_changes": "the bond", "about": "These values are gathered from the members' own records, and the series may have further members that aren't given here. A pair of members is compared in the methods that have both. The methods disagree on it if two put it in opposite orders, each by more than any stated margin, and it's otherwise too close to tell if one is within that margin. Signs are counted likewise. A percentage is null where the mean size is within the margin. Agreement between methods doesn't show that they're right.", "quantities": [{"quantity": "the barrier from the lowest earlier minimum on the surface to the saddle, in eV", "methods_and_checks": ["Plane-wave PAW DFT on slabs in the DFT code, with no zero-point terms. A learned potential proposed the structures, r²SCAN+rVV10 converged them, and any other method is a single point on those. Where 17 saddles from the same search were set against experiments, mostly for small molecules on silicon and metals, r²SCAN+rVV10's energy from the gas was off by 0.38 eV on average (70% of their mean size), and too low in 16. Against seven measured activation energies of eliminations from silanes, halodisilanes and germanes in the gas, r²SCAN+rVV10 with zero-point terms was off by 0.18 eV on average (8%), and missed our mark on the changes between like reactions (0.28 eV off, or about 100% of their mean size). On those molecules ωB97M-V (7%) and CCSD(T) (5%) met our marks. The highest step of one atom's removal didn't predict the measured activation energies of eight whole etches of Si and SiO₂, and missed our mark. Three of those, all by halogens or their atoms, had a stage for which no path to a stable product was found, and the other five were off by 0.8 eV on average (about 80%). RPBE has no dispersion term, so can put a state that dispersion binds, as it does a large adsorbed molecule, far too high. The methods' agreement is therefore also counted without it. A value “on a cluster” is a hybrid's on the slab, corrected to the named method on a cluster that is cut from it, and so isn't independent of that hybrid's."], "members": [{"member": "to *Si (a back bond)", "r²SCAN+rVV10": 1.62, "CCSD(T) on a cluster": 1.91, "HSE06-D3(BJ)": 1.85, "rev-vdW-DF2": 1.56, "RPBE": 1.72, "ωB97M-V": 1.79}, {"member": "to *SiH (a dimer bond)", "note": "Its own record lists a doubt.", "r²SCAN+rVV10": 1.93, "CCSD(T) on a cluster": 2.27, "HSE06-D3(BJ)": 2.12, "rev-vdW-DF2": 1.83, "RPBE": 1.82, "ωB97M-V": 2.14}], "agreement": {"margin": 0.03, "all methods but CCSD(T) on a cluster and RPBE": {"on_each_member's_sign": {"agree": 2, "disagree": 0}, "on_each_pair's_order": {"agree": 1, "disagree": 0}}, "all methods": {"on_each_member's_sign": {"agree": 2, "disagree": 0}, "on_each_pair's_order": {"agree": 1, "disagree": 0}}, "HSE06-D3(BJ) against r²SCAN+rVV10": {"on_each_member's_sign": {"agree": 2, "disagree": 0}, "on_each_pair's_order": {"agree": 1, "disagree": 0}, "mean_difference": 0.21, "mean_absolute_difference_as_percent_of_the_mean_size": 11.8, "mean_absolute_difference_in_changes_between_members_as_percent_of_their_mean_size": 12.9}, "rev-vdW-DF2 against r²SCAN+rVV10": {"on_each_member's_sign": {"agree": 2, "disagree": 0}, "on_each_pair's_order": {"agree": 1, "disagree": 0}, "mean_difference": -0.08, "mean_absolute_difference_as_percent_of_the_mean_size": 4.5, "mean_absolute_difference_in_changes_between_members_as_percent_of_their_mean_size": 12.9}, "ωB97M-V against r²SCAN+rVV10": {"on_each_member's_sign": {"agree": 2, "disagree": 0}, "on_each_pair's_order": {"agree": 1, "disagree": 0}, "mean_difference": 0.19, "mean_absolute_difference_as_percent_of_the_mean_size": 10.7, "mean_absolute_difference_in_changes_between_members_as_percent_of_their_mean_size": 12.9}, "CCSD(T) on a cluster against r²SCAN+rVV10": {"on_each_member's_sign": {"agree": 2, "disagree": 0}, "on_each_pair's_order": {"agree": 1, "disagree": 0}, "mean_difference": 0.315, "mean_absolute_difference_as_percent_of_the_mean_size": 17.7, "mean_absolute_difference_in_changes_between_members_as_percent_of_their_mean_size": 16.1}, "RPBE against r²SCAN+rVV10": {"on_each_member's_sign": {"agree": 2, "disagree": 0}, "on_each_pair's_order": {"agree": 1, "disagree": 0}, "mean_difference": -0.005, "mean_absolute_difference_as_percent_of_the_mean_size": 5.9, "mean_absolute_difference_in_changes_between_members_as_percent_of_their_mean_size": 67.7}}}, {"quantity": "the largest rise on the whole way from the reactants to the products, any desorption included, in eV", "methods_and_checks": ["Plane-wave PAW DFT on slabs in the DFT code, with no zero-point terms. A learned potential proposed the structures, r²SCAN+rVV10 converged them, and any other method is a single point on those. Where 17 saddles from the same search were set against experiments, mostly for small molecules on silicon and metals, r²SCAN+rVV10's energy from the gas was off by 0.38 eV on average (70% of their mean size), and too low in 16. Against seven measured activation energies of eliminations from silanes, halodisilanes and germanes in the gas, r²SCAN+rVV10 with zero-point terms was off by 0.18 eV on average (8%), and missed our mark on the changes between like reactions (0.28 eV off, or about 100% of their mean size). On those molecules ωB97M-V (7%) and CCSD(T) (5%) met our marks. The highest step of one atom's removal didn't predict the measured activation energies of eight whole etches of Si and SiO₂, and missed our mark. Three of those, all by halogens or their atoms, had a stage for which no path to a stable product was found, and the other five were off by 0.8 eV on average (about 80%). RPBE has no dispersion term, so can put a state that dispersion binds, as it does a large adsorbed molecule, far too high. The methods' agreement is therefore also counted without it. A value “on a cluster” is a hybrid's on the slab, corrected to the named method on a cluster that is cut from it, and so isn't independent of that hybrid's."], "members": [{"member": "to *Si (a back bond)", "r²SCAN+rVV10": 1.62, "CCSD(T) on a cluster": 1.91, "HSE06-D3(BJ)": 1.85, "rev-vdW-DF2": 1.56, "RPBE": 1.72, "ωB97M-V": 1.79}, {"member": "to *SiH (a dimer bond)", "note": "Its own record lists a doubt.", "r²SCAN+rVV10": 1.93, "CCSD(T) on a cluster": 2.27, "HSE06-D3(BJ)": 2.12, "rev-vdW-DF2": 1.83, "RPBE": 1.82, "ωB97M-V": 2.14}], "agreement": {"margin": 0.03, "all methods but CCSD(T) on a cluster and RPBE": {"on_each_member's_sign": {"agree": 2, "disagree": 0}, "on_each_pair's_order": {"agree": 1, "disagree": 0}}, "all methods": {"on_each_member's_sign": {"agree": 2, "disagree": 0}, "on_each_pair's_order": {"agree": 1, "disagree": 0}}, "HSE06-D3(BJ) against r²SCAN+rVV10": {"on_each_member's_sign": {"agree": 2, "disagree": 0}, "on_each_pair's_order": {"agree": 1, "disagree": 0}, "mean_difference": 0.21, "mean_absolute_difference_as_percent_of_the_mean_size": 11.8, "mean_absolute_difference_in_changes_between_members_as_percent_of_their_mean_size": 12.9}, "rev-vdW-DF2 against r²SCAN+rVV10": {"on_each_member's_sign": {"agree": 2, "disagree": 0}, "on_each_pair's_order": {"agree": 1, "disagree": 0}, "mean_difference": -0.08, "mean_absolute_difference_as_percent_of_the_mean_size": 4.5, "mean_absolute_difference_in_changes_between_members_as_percent_of_their_mean_size": 12.9}, "ωB97M-V against r²SCAN+rVV10": {"on_each_member's_sign": {"agree": 2, "disagree": 0}, "on_each_pair's_order": {"agree": 1, "disagree": 0}, "mean_difference": 0.19, "mean_absolute_difference_as_percent_of_the_mean_size": 10.7, "mean_absolute_difference_in_changes_between_members_as_percent_of_their_mean_size": 12.9}, "CCSD(T) on a cluster against r²SCAN+rVV10": {"on_each_member's_sign": {"agree": 2, "disagree": 0}, "on_each_pair's_order": {"agree": 1, "disagree": 0}, "mean_difference": 0.315, "mean_absolute_difference_as_percent_of_the_mean_size": 17.7, "mean_absolute_difference_in_changes_between_members_as_percent_of_their_mean_size": 16.1}, "RPBE against r²SCAN+rVV10": {"on_each_member's_sign": {"agree": 2, "disagree": 0}, "on_each_pair's_order": {"agree": 1, "disagree": 0}, "mean_difference": -0.005, "mean_absolute_difference_as_percent_of_the_mean_size": 5.9, "mean_absolute_difference_in_changes_between_members_as_percent_of_their_mean_size": 67.7}}}, {"quantity": "the saddle's energy from the gas, in eV", "methods_and_checks": ["Plane-wave PAW DFT on slabs in the DFT code, with no zero-point terms. A learned potential proposed the structures, r²SCAN+rVV10 converged them, and any other method is a single point on those. Where 17 saddles from the same search were set against experiments, mostly for small molecules on silicon and metals, r²SCAN+rVV10's energy from the gas was off by 0.38 eV on average (70% of their mean size), and too low in 16. Against seven measured activation energies of eliminations from silanes, halodisilanes and germanes in the gas, r²SCAN+rVV10 with zero-point terms was off by 0.18 eV on average (8%), and missed our mark on the changes between like reactions (0.28 eV off, or about 100% of their mean size). On those molecules ωB97M-V (7%) and CCSD(T) (5%) met our marks. The highest step of one atom's removal didn't predict the measured activation energies of eight whole etches of Si and SiO₂, and missed our mark. Three of those, all by halogens or their atoms, had a stage for which no path to a stable product was found, and the other five were off by 0.8 eV on average (about 80%). RPBE has no dispersion term, so can put a state that dispersion binds, as it does a large adsorbed molecule, far too high. The methods' agreement is therefore also counted without it. A value “on a cluster” is a hybrid's on the slab, corrected to the named method on a cluster that is cut from it, and so isn't independent of that hybrid's."], "members": [{"member": "to *Si (a back bond)", "r²SCAN+rVV10": 0.13, "CCSD(T) on a cluster": 0.64, "HSE06-D3(BJ)": 0.48, "rev-vdW-DF2": 0.15, "RPBE": 0.96, "ωB97M-V": 0.47}, {"member": "to *SiH (a dimer bond)", "note": "Its own record lists a doubt.", "r²SCAN+rVV10": 0.44, "CCSD(T) on a cluster": 0.98, "HSE06-D3(BJ)": 0.75, "rev-vdW-DF2": 0.42, "RPBE": 1.05, "ωB97M-V": 0.82}], "agreement": {"margin": 0.03, "all methods but CCSD(T) on a cluster and RPBE": {"on_each_member's_sign": {"agree": 2, "disagree": 0}, "on_each_pair's_order": {"agree": 1, "disagree": 0}}, "all methods": {"on_each_member's_sign": {"agree": 2, "disagree": 0}, "on_each_pair's_order": {"agree": 1, "disagree": 0}}, "HSE06-D3(BJ) against r²SCAN+rVV10": {"on_each_member's_sign": {"agree": 2, "disagree": 0}, "on_each_pair's_order": {"agree": 1, "disagree": 0}, "mean_difference": 0.33, "mean_absolute_difference_as_percent_of_the_mean_size": 115.8, "mean_absolute_difference_in_changes_between_members_as_percent_of_their_mean_size": 12.9}, "rev-vdW-DF2 against r²SCAN+rVV10": {"on_each_member's_sign": {"agree": 2, "disagree": 0}, "on_each_pair's_order": {"agree": 1, "disagree": 0}, "mean_difference": 0.0, "mean_absolute_difference_as_percent_of_the_mean_size": 7.0, "mean_absolute_difference_in_changes_between_members_as_percent_of_their_mean_size": 12.9}, "ωB97M-V against r²SCAN+rVV10": {"on_each_member's_sign": {"agree": 2, "disagree": 0}, "on_each_pair's_order": {"agree": 1, "disagree": 0}, "mean_difference": 0.36, "mean_absolute_difference_as_percent_of_the_mean_size": 126.3, "mean_absolute_difference_in_changes_between_members_as_percent_of_their_mean_size": 12.9}, "CCSD(T) on a cluster against r²SCAN+rVV10": {"on_each_member's_sign": {"agree": 2, "disagree": 0}, "on_each_pair's_order": {"agree": 1, "disagree": 0}, "mean_difference": 0.525, "mean_absolute_difference_as_percent_of_the_mean_size": 184.2, "mean_absolute_difference_in_changes_between_members_as_percent_of_their_mean_size": 9.7}, "RPBE against r²SCAN+rVV10": {"on_each_member's_sign": {"agree": 2, "disagree": 0}, "on_each_pair's_order": {"agree": 1, "disagree": 0}, "mean_difference": 0.72, "mean_absolute_difference_as_percent_of_the_mean_size": 252.6, "mean_absolute_difference_in_changes_between_members_as_percent_of_their_mean_size": 71.0}}}, {"quantity": "the adsorption energy, in eV", "methods_and_checks": ["Plane-wave PAW DFT on slabs in the DFT code, with no zero-point terms. A learned potential proposed the structures, r²SCAN+rVV10 converged them, and any other method is a single point on those. Where 17 saddles from the same search were set against experiments, mostly for small molecules on silicon and metals, r²SCAN+rVV10's energy from the gas was off by 0.38 eV on average (70% of their mean size), and too low in 16. Against seven measured activation energies of eliminations from silanes, halodisilanes and germanes in the gas, r²SCAN+rVV10 with zero-point terms was off by 0.18 eV on average (8%), and missed our mark on the changes between like reactions (0.28 eV off, or about 100% of their mean size). On those molecules ωB97M-V (7%) and CCSD(T) (5%) met our marks. The highest step of one atom's removal didn't predict the measured activation energies of eight whole etches of Si and SiO₂, and missed our mark. Three of those, all by halogens or their atoms, had a stage for which no path to a stable product was found, and the other five were off by 0.8 eV on average (about 80%). RPBE has no dispersion term, so can put a state that dispersion binds, as it does a large adsorbed molecule, far too high. The methods' agreement is therefore also counted without it. A value “on a cluster” is a hybrid's on the slab, corrected to the named method on a cluster that is cut from it, and so isn't independent of that hybrid's."], "members": [{"member": "to *Si (a back bond)", "r²SCAN+rVV10": -1.49, "CCSD(T) on a cluster": -1.27, "HSE06-D3(BJ)": -1.37, "rev-vdW-DF2": -1.41, "RPBE": -0.76, "ωB97M-V": -1.33}, {"member": "to *SiH (a dimer bond)", "note": "Its own record lists a doubt.", "r²SCAN+rVV10": -1.49, "CCSD(T) on a cluster": -1.28, "HSE06-D3(BJ)": -1.37, "rev-vdW-DF2": -1.41, "RPBE": -0.76, "ωB97M-V": -1.33}], "agreement": {"margin": 0.03, "all methods but CCSD(T) on a cluster and RPBE": {"on_each_member's_sign": {"agree": 2, "disagree": 0}, "on_each_pair's_order": {"agree": 0, "disagree": 0, "too_close_to_tell": 1}}, "all methods": {"on_each_member's_sign": {"agree": 2, "disagree": 0}, "on_each_pair's_order": {"agree": 0, "disagree": 0, "too_close_to_tell": 1}}, "HSE06-D3(BJ) against r²SCAN+rVV10": {"on_each_member's_sign": {"agree": 2, "disagree": 0}, "on_each_pair's_order": {"agree": 0, "disagree": 0, "too_close_to_tell": 1}, "mean_difference": 0.12, "mean_absolute_difference_as_percent_of_the_mean_size": 8.1, "mean_absolute_difference_in_changes_between_members_as_percent_of_their_mean_size": null}, "rev-vdW-DF2 against r²SCAN+rVV10": {"on_each_member's_sign": {"agree": 2, "disagree": 0}, "on_each_pair's_order": {"agree": 0, "disagree": 0, "too_close_to_tell": 1}, "mean_difference": 0.08, "mean_absolute_difference_as_percent_of_the_mean_size": 5.4, "mean_absolute_difference_in_changes_between_members_as_percent_of_their_mean_size": null}, "ωB97M-V against r²SCAN+rVV10": {"on_each_member's_sign": {"agree": 2, "disagree": 0}, "on_each_pair's_order": {"agree": 0, "disagree": 0, "too_close_to_tell": 1}, "mean_difference": 0.16, "mean_absolute_difference_as_percent_of_the_mean_size": 10.7, "mean_absolute_difference_in_changes_between_members_as_percent_of_their_mean_size": null}, "CCSD(T) on a cluster against r²SCAN+rVV10": {"on_each_member's_sign": {"agree": 2, "disagree": 0}, "on_each_pair's_order": {"agree": 0, "disagree": 0, "too_close_to_tell": 1}, "mean_difference": 0.215, "mean_absolute_difference_as_percent_of_the_mean_size": 14.4, "mean_absolute_difference_in_changes_between_members_as_percent_of_their_mean_size": null}, "RPBE against r²SCAN+rVV10": {"on_each_member's_sign": {"agree": 2, "disagree": 0}, "on_each_pair's_order": {"agree": 0, "disagree": 0, "too_close_to_tell": 1}, "mean_difference": 0.73, "mean_absolute_difference_as_percent_of_the_mean_size": 49.0, "mean_absolute_difference_in_changes_between_members_as_percent_of_their_mean_size": null}}}, {"quantity": "the reaction energy, in eV", "methods_and_checks": ["Plane-wave PAW DFT on slabs in the DFT code, with no zero-point terms. A learned potential proposed the structures, r²SCAN+rVV10 converged them, and any other method is a single point on those. Where 17 saddles from the same search were set against experiments, mostly for small molecules on silicon and metals, r²SCAN+rVV10's energy from the gas was off by 0.38 eV on average (70% of their mean size), and too low in 16. Against seven measured activation energies of eliminations from silanes, halodisilanes and germanes in the gas, r²SCAN+rVV10 with zero-point terms was off by 0.18 eV on average (8%), and missed our mark on the changes between like reactions (0.28 eV off, or about 100% of their mean size). On those molecules ωB97M-V (7%) and CCSD(T) (5%) met our marks. The highest step of one atom's removal didn't predict the measured activation energies of eight whole etches of Si and SiO₂, and missed our mark. Three of those, all by halogens or their atoms, had a stage for which no path to a stable product was found, and the other five were off by 0.8 eV on average (about 80%). RPBE has no dispersion term, so can put a state that dispersion binds, as it does a large adsorbed molecule, far too high. The methods' agreement is therefore also counted without it. A value “on a cluster” is a hybrid's on the slab, corrected to the named method on a cluster that is cut from it, and so isn't independent of that hybrid's."], "members": [{"member": "to *Si (a back bond)", "r²SCAN+rVV10": -0.99, "CCSD(T) on a cluster": -0.9, "HSE06-D3(BJ)": -0.75, "rev-vdW-DF2": -0.86, "RPBE": -0.38, "ωB97M-V": -1.01}, {"member": "to *SiH (a dimer bond)", "note": "Its own record lists a doubt. It's to the lowest product found. The path's own is -1.46 eV in r²SCAN+rVV10.", "r²SCAN+rVV10": -1.52, "CCSD(T) on a cluster": -1.5, "HSE06-D3(BJ)": -1.31, "rev-vdW-DF2": -1.35, "RPBE": -0.83, "ωB97M-V": -1.58}], "agreement": {"margin": 0.03, "all methods but CCSD(T) on a cluster and RPBE": {"on_each_member's_sign": {"agree": 2, "disagree": 0}, "on_each_pair's_order": {"agree": 1, "disagree": 0}}, "all methods": {"on_each_member's_sign": {"agree": 2, "disagree": 0}, "on_each_pair's_order": {"agree": 1, "disagree": 0}}, "HSE06-D3(BJ) against r²SCAN+rVV10": {"on_each_member's_sign": {"agree": 2, "disagree": 0}, "on_each_pair's_order": {"agree": 1, "disagree": 0}, "mean_difference": 0.225, "mean_absolute_difference_as_percent_of_the_mean_size": 17.9, "mean_absolute_difference_in_changes_between_members_as_percent_of_their_mean_size": 5.7}, "rev-vdW-DF2 against r²SCAN+rVV10": {"on_each_member's_sign": {"agree": 2, "disagree": 0}, "on_each_pair's_order": {"agree": 1, "disagree": 0}, "mean_difference": 0.15, "mean_absolute_difference_as_percent_of_the_mean_size": 12.0, "mean_absolute_difference_in_changes_between_members_as_percent_of_their_mean_size": 7.5}, "ωB97M-V against r²SCAN+rVV10": {"on_each_member's_sign": {"agree": 2, "disagree": 0}, "on_each_pair's_order": {"agree": 1, "disagree": 0}, "mean_difference": -0.04, "mean_absolute_difference_as_percent_of_the_mean_size": 3.2, "mean_absolute_difference_in_changes_between_members_as_percent_of_their_mean_size": 7.5}, "CCSD(T) on a cluster against r²SCAN+rVV10": {"on_each_member's_sign": {"agree": 2, "disagree": 0}, "on_each_pair's_order": {"agree": 1, "disagree": 0}, "mean_difference": 0.055, "mean_absolute_difference_as_percent_of_the_mean_size": 4.4, "mean_absolute_difference_in_changes_between_members_as_percent_of_their_mean_size": 13.2}, "RPBE against r²SCAN+rVV10": {"on_each_member's_sign": {"agree": 2, "disagree": 0}, "on_each_pair's_order": {"agree": 1, "disagree": 0}, "mean_difference": 0.65, "mean_absolute_difference_as_percent_of_the_mean_size": 51.8, "mean_absolute_difference_in_changes_between_members_as_percent_of_their_mean_size": 15.1}}}]}